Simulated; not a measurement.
{"material": "amorphous Zn₇₈Ga₂₂ oxide", "family": "amorphous oxide semiconductors", "design": {"base": "Zn", "second": "Ga", "second_percent": 22, "third": null, "third_percent": 0, "fourth": null, "fourth_percent": 0}, "nominal_atomic_percent": {"Ga": 10.43, "O": 52.61, "Zn": 36.97}, "method": "The learned potential PET-MAD-S 1.6 cooled 6 melts of about 97 atoms (starting temperature 2800 to 3400 K) at 62 to 200 K/ps, with its pressure corrected to DFT's, to 45% of their starting temperature, and then to 300 K in a few ps. r²SCAN+rVV10 then relaxed each glass's atoms and volume at 0 K. Springs kept the hot anions from pairing. So fast a quench leaves more disorder than a real glass has, and the composition may really crystallise or unmix. VASP then calculated the cells in r²SCAN+rVV10 at one k-point, without spin. A cell counts as relaxed if no force is over 0.15 eV/Å. A learned potential proposes how the ions follow a strain or a field, and directions in which it slides are pinned. That can leave one cell's modulus a fifth too high. The moduli are Voigt's averages, an upper bound. Neighbours are counted within 1.32 times the cation's usual distance to its three nearest anions, and their means are over the cations. The mean bond length averages each kind of bond's median. The formation energy is from the elements' crystals and molecules, whose runs had their own cutoff and k-meshes, with no correction. The electrons' responses are plain r²SCAN's. ε∞ is from our DFT code, by perturbation theory on a 3×3×3 mesh, with the cells as VASP had relaxed them. The ions' part of κ is VASP's, with Born charges from a finite field at one k-point. The spectrum is VASP's, of independent electrons on a 3×3×3 mesh, with the empty bands raised by HSE06's shift. Tauc's line is fitted where α is 30,000 to 200,000 per cm, and no gap is given where it ends well below the cells' lowest transitions. The index is at 633 nm, from our DFT code's ε∞, with that spectrum's dispersion.", "check_against_measurements": {"summary": "Against measurements on dense films and bulk glasses of oxides and oxynitrides, this method's mean error, and its root-mean-square error in a change, were: density 1% low and 5% (45 cases); Young's modulus 18% low and 21% (29 cases); index 1% high and 3% (34 cases); dielectric constant κ 3% low and 37% (76 cases); Tauc gap 13% low and 23% (31 cases, and 1 with no value). Over amorphous materials of all sorts, they were 1% high and 2% for 50 bond lengths, and 1% high and 13% for 53 coordination numbers. No formation energy or thermal conductivity was compared. Those cases had ε∞ from VASP's finite field at one k-point, so the index and κ with our DFT code's ε∞ haven't been compared with measurements.", "properties": {"density": {"bar": "met", "least_change_taken_as_resolved": "12%"}, "Young's modulus": {"bar": "missed, with an error in a change of 21% (23% among films), against a bar of 11% and 64% for predicting no change", "least_change_taken_as_resolved": "26%"}, "refractive index": {"bar": "missed, with an error in a change of 4.1% among films, against a bar of 3.5% and 19% for predicting no change", "least_change_taken_as_resolved": "7%"}, "dielectric constant κ": {"bar": "missed, with an error in a change of 37% (45% among films), against a bar of 15% and 90% for predicting no change", "least_change_taken_as_resolved": "57%"}, "mean bond length": {"bar": "missed, with an error in a change of 2.7% among films, against a bar of 2% and 22% for predicting no change", "least_change_taken_as_resolved": "4%"}, "mean coordination number": {"bar": "missed, with an error in a change of 13% (15% among films), against a bar of 10% and 69% for predicting no change", "least_change_taken_as_resolved": "17%"}}}, "density_g_per_cm3": {"mean": 5.361, "standard_error": 0.047, "cells": 6}, "youngs_modulus_gpa": {"mean": 88.731, "standard_error": 1.854, "cells": 6}, "refractive_index": {"mean": 2.046, "standard_error": 0.011, "cells": 4}, "static_dielectric_constant": {"mean": 11.813, "standard_error": 0.368, "cells": 4}, "mean_coordination": {"mean": 4.181, "standard_error": 0.038, "cells": 6}, "mean_bond_length_angstrom": {"mean": 1.961, "standard_error": 0.004, "cells": 6}, "formation_energy_ev_per_atom": {"mean": -1.649, "standard_error": 0.005, "cells": 6}, "reuss_lower_bound_on_youngs_modulus_gpa": 83.16, "neighbours": {"Ga": {"O": {"number": 4.217, "median_distance_angstrom": 1.867}}, "O": {"Ga": {"number": 0.827, "median_distance_angstrom": 1.867}, "Zn": {"number": 2.944, "median_distance_angstrom": 1.987}}, "Zn": {"O": {"number": 4.171, "median_distance_angstrom": 1.987}}}, "notes_on_the_results": {"remarks": ["2 of the 6 melts showed Bragg peaks at first, and ended amorphous only when cooled again, faster.", "HSE06's highest filled and lowest empty levels at Γ, which may be a defect's, lie 2.72, 2.53, 2.73, 2.61 eV apart in the cells. It puts the six levels on each side of the gap 1.30 eV further apart, on average, than r²SCAN does.", "No Tauc gap is given, since the fitted line ends below the cells' lowest transitions.", "The cells' own indices are 2.065, 2.019, 2.036, 2.064, and those cells' mean density is 5.340 g/cm³."]}, "run_times": ["melt and quench on the learned potential PET-MAD-S 1.6, 6 runs (95 to 99 atoms): 1,985 to 2,917 s each on 16 vCPUs (AMD EPYC, Intel Xeon).", "r²SCAN response to a field in our DFT code, 4 runs (97 to 99 atoms): 24 to 30 s each on one H100."]}